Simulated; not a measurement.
{"formula": "ZnP2S6", "space_group": "C2/c", "property": "point defect", "of": {"defect": "As on S's site", "site": ["S", "8f", 0.1515, 0.44, 0.5793]}, "method": {"name": "HSE06 supercell at one k-point, with the atoms held where r²SCAN left them after a search in PBEsol, and corrected for its size", "program": "VASP 6.6.1, with our DFT code for the band gap and the permittivities, and pydefect 0.10.1 for the correction"}, "notes": ["Only the nearest neighbours are listed, so longer bonds may be left out.", "The remaining notes are on the crystal's structure and ground state.", "The gap in r²SCAN is typically 20 to 30% too narrow, by our tests."], "caution": "Some of these results are doubtful; see the notes after them.", "values": {"host_band_gap_eV": 3.04, "stable_charges": [1, 0, -1], "transition_levels": [{"charges": "+1/0", "above_valence_band_eV": 0.67, "below_conduction_band_eV": 2.37}, {"charges": "0/-1", "above_valence_band_eV": 1.48, "below_conduction_band_eV": 1.57}]}, "structure": {"cell": {"a": 12.508, "b": 12.54, "c": 5.671, "beta": 116.63}, "sites": [["Zn", "4e", 0, 0.2132, 0.25], ["P", "8f", 0.219, 0.4152, 0.3005], ["S", "8f", 0.1067, 0.0864, 0.5923], ["S", "8f", 0.1299, 0.2854, 0.1034], ["S", "8f", 0.1515, 0.44, 0.5793]], "relaxed_in": "r²SCAN", "starting_structure": "a calculated one from the Alexandria database"}, "ground_state": {"method": "r²SCAN", "program": "our DFT code", "energy_above_hull_meV_per_atom": 45, "magnetic_order": "none"}, "notes_on_the_results": {"notes": ["Charges from +1 to −1 were calculated, in a supercell of 54 atoms whose images lie 11.2 Å apart. There, at one mean-value k-point, away from Γ, VASP relaxed eleven defect structures with PBEsol, and then, with r²SCAN, the best at each charge that the defect held. A relaxation stops, often at its first step in the second functional, once it is predicted to gain under 4 meV more in the first or 8 meV in the second, and that gain is counted. One that runs out of steps may have up to 50 meV left. The size correction (after Kumagai and Oba) uses a static permittivity of 7.5 to 10.8 by axis. Of three sites it is on the one that is lowest at a charge of −1, by 0.81 and 0.81 eV in PBEsol. Its other charges were started only there, and on another site its levels may differ.", "VASP then ran HSE06 on three of the defect's structures and on the perfect cell, with the atoms held. Those are the states that were stable in r²SCAN or might become so, and the hybrid hasn't tested any other charge. The valence-band top is the perfect cell's highest level, moved by r²SCAN's step from its k-point to the true top, and the gap of 3.0 eV is HSE06's by our DFT code.", "As the Fermi level rises through the gap, the defect's charge goes from +1 to 0, then −1. (+1/0) lies 0.67 eV above the valence-band top and 2.37 eV below the conduction-band bottom. (0/−1) lies 1.48 eV above the valence-band top and 1.57 eV below the conduction-band bottom.", "Counting from the valence-band top, the study from r²SCAN's energies, in the same gap, has (+1/0) at 0.62 eV; (0/−1) at 1.49 eV.", "At a charge of −1, it has 2 P at 2.23 to 2.27 Å, where S had 2 P at 2.12 to 2.15 Å. At a charge of 0, with one unpaired electron and 70% of the atoms' spin on one As, it has 2 P at 2.34 Å, where S had 2 P at 2.12 to 2.15 Å, and lies 0.3 Å off the site. At a charge of +1, it has 2 P at 2.39 to 2.52 Å and 1 S at 2.43 Å, where S had 2 P at 2.12 to 2.15 Å, and lies 0.8 Å off the site.", "HSE06 often makes so wide a gap too narrow, by a few tenths of an eV or, in the widest, by over 2 eV, so levels may lie further from one edge or both than is given, and one just inside the true gap may be missed."], "on_the_method": {"known_error": "Only two deep acceptors' levels were checked, which were 0.06 and 0.13 eV deeper than measured."}}, "run_times": {"this_property": ["Our DFT code, r²SCAN single point (18 atoms, 24 k-points): 16 s on 4 vCPUs (Intel Xeon).", "Our DFT code, HSE06 single point with band energies (18 atoms, 24 k-points, bands at 3 k-points): 69 s on 16 vCPUs (AMD EPYC).", "Our DFT code, r²SCAN single point with band energies (18 atoms, 45 k-points, bands at 4 k-points): 18 s on 4 vCPUs (Intel Xeon).", "Our DFT code, r²SCAN DFPT Γ-point phonons, permittivity and Born charges with their ground state (18 atoms, 45 k-points, further k-points of its own for the field's response): 35 s on 16 vCPUs (AMD EPYC).", "pydefect, finite-size charge corrections, 12 runs: 2 to 3 s each on 4 vCPUs (AMD EPYC), summing to 25 s.", "Its runs, timed or not, include those on the perfect crystal, and the semilocal search for the defect's structures."]}}